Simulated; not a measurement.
{"material": "P4₂/mnm MoO₂(100) on I4/mmm Mn₂Au(110)", "family": "joints between two conductors", "design": {"substrate": "Mn2Au", "film": "MoO2 P4_2/mnm", "fit": 1}, "method": "One abrupt interface between two stoichiometric slabs in vacuum, at 0 K, with the film strained to the substrate. Indices are on the axes of each space group's standard setting. Each crystal was relaxed beforehand in r²SCAN+rVV10 in VASP. The learned potential PET-MAD ranked its faces and endings, and with D3 chose the arrangement, and but for magnetic metals and some other magnets set the film's thinning and inner displacements and each slab's far face, which DFT holds as they are. r²SCAN+rVV10 in our DFT code (PAW, 480 eV, dipole correction) relaxed up to 6 Å on each side of the interface, and the same atoms of each slab alone, for up to three pairs of endings. The values are those of the pair with the highest work of separation less the cost of its two cuts, which is the potential's less what the bare slabs gain in DFT.", "check_against_measurements": {"summary": "The works were compared with published values for 30 pairs. The 6 pairs of solid elements, whose values rest on estimated surface energies, were 0.27 J/m² off (root mean square), but the 24 of a metal on a carbide, nitride or boride, mostly measured as liquid drops and then raised by 28% (the median by which the solid metals' calculated surface energies exceed their liquids' measured surface tensions), were 1.3 J/m² too high on average, and their differences hardly beat predicting none (1.15 against 1.26 J/m²). The work functions of 41 faces, nearly all of elements, were 0.31 eV off, and 0.11 eV too low on average. Works between other compounds, and the distance, are unchecked. About a fifth of the library was added after this comparison: most of its magnets, ordered alloys and semimetals, every crystal of over 24 atoms, and those with Pr, Nd or a noble gas.", "properties": {"work of separation": {"bar": "missed, with an error in a change of 1.18 J/m², against a bar of 0.45 and 1.44 for predicting no change", "least_change_taken_as_resolved": "1.45 J/m²"}, "contact potential": {"bar": "missed, with an error in a change of 0.41 eV, against a bar of 0.30 and 0.82 for predicting no change", "least_change_taken_as_resolved": "0.45 eV"}}}, "warnings": ["r²SCAN often makes a magnetic metal's moments too large, as it may Mn₂Au's.", "MoO₂ is taken to have no magnetic order, and so has no spin here, whether or not r²SCAN would give it a moment.", "Nothing tests how far the two crystals would react in time, or whether this interface could be grown. Other faces, endings or oxygen contents can give very different values."], "caution": "Some of these results are doubtful; see the notes after them.", "substrate": {"formula": "Mn2Au", "space_group": "I4/mmm", "lattice_lengths_A": [3.306, 3.306, 8.453], "face": "(110)", "cells_in_the_ending": 1, "outer_planes_before_relaxing": "Mn₂Au, Mn₂Au at 2.3 Å", "on_the_relaxed_bare_face": "each element's outermost atom lies at a depth of 0.0 Å for Mn and 0.0 Å for Au", "space_group_note": "The group is that without the spins. The cell was relaxed in a magnetic order of lower symmetry.", "bare_work_function_eV": 4.7}, "film": {"formula": "MoO2", "space_group": "P4_2/mnm", "lattice_lengths_A": [4.912, 4.912, 2.706], "face": "(100)", "cells_in_the_ending": 1, "outer_planes_before_relaxing": "O, Mo at 1.1 Å, O at 2.1 Å, O at 2.5 Å", "on_the_relaxed_bare_face": "each element's outermost atom lies at a depth of 0.0 Å for O and 1.3 Å for Mo", "note": "The lattice lengths are the unstrained crystal's, and the bare levels the strained film's.", "bare_work_function_eV": 6.21}, "fit": "3 cells of MoO₂(100) on 2 of Mn₂Au(110), with [010] along [1-1-1], in 39.5 Å² and 75 atoms; the film is strained by +1.8% and −2.7% in the plane and +0.7% along its normal", "values": {"work_of_separation_J_per_m2": 1.45, "shortest_distance_across_A": 1.86, "contact_potential_eV": 1.51}, "standard_errors": {}, "definitions": {"work_of_separation_J_per_m2": "The energy to part the interface into two relaxed slabs, with the film still strained.", "shortest_distance_across_A": "The shortest distance between an atom of the substrate and one of the film.", "contact_potential_eV": "The film's work function less the substrate's, on the bare faces that join."}, "search": ["the learned potential PET-MAD, with D3's dispersion, relaxed 32 placings, and has a work of separation of 3.10 J/m² for this one", "Mn₂Au ends, before relaxing and in one cell of its face, in Mn₂Au, Mn₂Au at 2.3 Å", "MoO₂ ends, before relaxing and in one cell of its face, in O, Mo at 1.1 Å, O at 2.1 Å, O at 2.5 Å", "the potential has no spin, and was given V in place of Mn", "in the search, magnetic Mn₂Au kept its bulk's structure throughout"], "other_endings": [], "bonding": "shortest distance across 1.86 Å (O–Mn, the film's atom first); contacts within 1.17 times their covalent radii and 0.7 Å of both atoms' shortest: O–Mn 15.2 per nm² at 1.86–2.18 Å, Mo–Au 7.6 per nm² at 2.75–3.31 Å", "magnetism": ["bulk Mn₂Au is antiferromagnetic, with 4.0 µB on Mn, which came lowest from 8 collinear starts in VASP's r²SCAN before it was relaxed, by 216 meV for each magnetic atom; longer and non-collinear orders weren't tried, and the real crystal's may differ", "in our DFT code's spheres, which differ from VASP's, its magnetic atoms nearest the interface have 3.0 to 3.6 µB on Mn, against 4.1 µB on Mn at the bare face; inside the slab they have 3.9 µB on Mn", "Mn₂Au's cells are counted as magnetic ones, and its slab's moments needn't cancel", "with spins started as in the bulk, the joined cell has −0.6 µB, and its parts 0.0"], "moments_of_the_structures_atoms_bohr_magnetons": [4.14, -4.13, 0.0, 3.96, -3.96, -0.0, 3.93, -3.91, 0.0, 3.83, -3.91, -0.01, 2.99, -3.15, 0.02, 4.13, -4.14, -0.0, 3.96, -3.96, 0.0, 3.94, -3.93, 0.0, 3.96, -3.99, 0.01, 3.28, -3.6, -0.0, -0.0, -0.0, -0.0, -0.0, -0.04, 0.01, 0.0, -0.14, -0.01, 0.01, 0.27, 0.0, -0.0, -0.01, -0.02, -0.0, -0.01, -0.0, 0.0, 0.06, 0.0, 0.01, 0.08, 0.0, 0.01, -0.27, -0.01, -0.0, -0.65, 0.01, -0.0, -0.01, 0.0, -0.0, -0.09, 0.01, 0.0, 0.05, -0.01, 0.02, 0.73, 0.0, 0.01, -0.06, -0.04], "structure": {"cell_A": [[2.338, 4.227, 0.0], [-7.013, 4.227, 0.0], [0.0, 0.0, 35.84]], "symbols": "Mn Mn Au Mn Mn Au Mn Mn Au Mn Mn Au Mn Mn Au Mn Mn Au Mn Mn Au Mn Mn Au Mn Mn Au Mn Mn Au O Mo O O Mo O O Mo O O Mo O O Mo O O Mo O O Mo O O Mo O O Mo O O Mo O O Mo O O Mo O O Mo O O Mo O O Mo O", "substrate_atoms": 30, "positions_from_the_learned_potential_A": [[-0.0, 2.8, 6.53], [-4.68, 5.65, 6.53], [0.0, 0.0, 6.53], [-4.68, 7.03, 8.87], [0.0, 1.43, 8.87], [-4.68, 4.23, 8.87], [-0.0, 2.8, 11.2], [-4.68, 5.65, 11.2], [0.0, 0.0, 11.2], [-4.68, 7.03, 13.54], [0.0, 1.43, 13.54], [-4.68, 4.23, 13.54], [-0.0, 2.8, 15.88], [-4.68, 5.65, 15.88], [0.0, 0.0, 15.88], [-2.34, 7.03, 6.53], [-2.34, 1.43, 6.53], [-2.34, 4.23, 6.53], [-2.34, 2.8, 8.87], [-2.34, 5.65, 8.87], [-0.0, 4.23, 8.87], [-2.34, 7.03, 11.2], [-2.34, 1.43, 11.2], [-2.34, 4.23, 11.2], [-2.34, 2.8, 13.54], [-2.34, 5.65, 13.54], [-0.0, 4.23, 13.54], [-2.34, 7.03, 15.88], [-2.34, 1.43, 15.88], [-2.34, 4.23, 15.88], [-1.99, 4.65, 29.31], [-0.92, 3.79, 27.99], [-2.68, 3.49, 27.14], [-0.29, 4.96, 26.7], [-3.27, 2.35, 25.55], [-1.54, 2.58, 24.56], [-1.56, 5.4, 24.19], [-0.93, 3.78, 23.12], [-2.63, 3.55, 22.09], [-0.25, 4.99, 21.71], [-3.35, 2.44, 20.69], [-1.59, 2.52, 19.69], [-1.55, 5.28, 19.45], [-0.96, 3.71, 18.33], [-1.38, 6.32, 17.2], [-4.33, 6.06, 29.31], [-3.26, 5.2, 27.99], [-5.01, 4.9, 27.14], [-2.63, 6.37, 26.7], [-5.6, 3.76, 25.55], [-3.88, 3.99, 24.56], [-3.89, 6.81, 24.19], [-3.27, 5.18, 23.12], [-4.97, 4.96, 22.08], [-2.67, 6.38, 21.73], [-5.59, 3.79, 20.61], [-3.86, 4.0, 19.58], [-3.92, 6.86, 19.1], [-3.09, 5.24, 18.17], [-4.91, 4.66, 17.4], [0.35, 3.24, 29.31], [-5.6, 6.6, 27.99], [-0.34, 2.08, 27.14], [-4.96, 7.78, 26.7], [-0.93, 0.94, 25.55], [-6.22, 5.4, 24.56], [0.78, 3.99, 24.19], [-5.6, 6.59, 23.12], [-0.3, 2.13, 22.08], [-4.98, 7.75, 21.7], [-0.87, 0.9, 20.69], [-6.25, 5.4, 19.6], [0.78, 4.01, 19.17], [-5.68, 6.54, 18.12], [-0.82, 1.92, 17.3]], "relaxed_positions_A": [[0.0, 2.8, 6.53], [-4.68, 5.65, 6.53], [0.0, 0.0, 6.53], [-4.68, 7.03, 8.87], [0.0, 1.43, 8.87], [-4.68, 4.23, 8.87], [0.0, 2.8, 11.2], [-4.68, 5.65, 11.2], [0.0, 0.0, 11.2], [-4.71, 7.02, 13.44], [-0.02, 1.46, 13.49], [-4.71, 4.21, 13.56], [-0.03, 2.76, 15.92], [-4.69, 5.75, 15.76], [-0.14, -0.05, 15.65], [-2.34, 7.03, 6.53], [-2.34, 1.43, 6.53], [-2.34, 4.23, 6.53], [-2.34, 2.8, 8.87], [-2.34, 5.65, 8.87], [0.0, 4.23, 8.87], [-2.34, 7.03, 11.2], [-2.34, 1.43, 11.2], [-2.34, 4.23, 11.2], [-2.37, 2.77, 13.5], [-2.39, 5.68, 13.53], [-0.06, 4.26, 13.62], [-2.44, 7.36, 16.14], [-2.38, 1.43, 16.2], [-2.26, 4.18, 15.72], [-1.96, 4.6, 29.42], [-0.9, 3.73, 28.1], [-2.65, 3.44, 27.25], [-0.26, 4.91, 26.81], [-3.24, 2.3, 25.66], [-1.52, 2.53, 24.67], [-1.53, 5.34, 24.3], [-0.9, 3.72, 23.23], [-2.61, 3.51, 22.18], [-0.24, 4.96, 21.81], [-3.38, 2.42, 20.78], [-1.59, 2.43, 19.81], [-1.57, 5.18, 19.55], [-0.9, 3.6, 18.52], [-1.5, 6.31, 17.36], [-4.3, 6.01, 29.42], [-3.23, 5.14, 28.1], [-4.99, 4.85, 27.25], [-2.6, 6.32, 26.81], [-5.58, 3.71, 25.66], [-3.86, 3.94, 24.67], [-3.87, 6.75, 24.3], [-3.24, 5.13, 23.23], [-4.93, 4.9, 22.16], [-2.64, 6.32, 21.85], [-5.5, 3.68, 20.68], [-3.82, 3.94, 19.61], [-3.89, 6.76, 19.21], [-3.02, 5.22, 18.15], [-4.89, 4.82, 17.42], [0.38, 3.19, 29.42], [-5.57, 6.55, 28.1], [-0.31, 2.03, 27.25], [-4.94, 7.73, 26.81], [-0.9, 0.89, 25.66], [-6.19, 5.35, 24.67], [0.81, 3.94, 24.3], [-5.58, 6.54, 23.23], [-0.26, 2.09, 22.2], [-4.91, 7.7, 21.8], [-0.85, 0.87, 20.82], [-6.2, 5.35, 19.72], [0.82, 3.96, 19.32], [-5.71, 6.57, 18.26], [-0.64, 1.85, 17.46]], "largest_force_eV_per_A": 0.07}, "notes_on_the_results": {"warnings": ["The joined cell has rearranged, moving an atom of O in MoO₂ by 1.9 Å, and another search could end elsewhere.", "The crystals have begun to react or mix, and the values include that. These atoms have lost at least half of their shortest bonds to their own crystal, and are bonded to the other: 1 O of MoO₂ (from Mo to Mn)."]}, "run_times": ["structure search with the learned potential PET-MAD and D3 (75 atoms): 194 s on 16 vCPUs (AMD EPYC).", "r²SCAN+rVV10 relaxation of a slab in our DFT code, 3 runs (30 to 75 atoms): 114 to 1,921 s each on 16 vCPUs (Intel Xeon).", "r²SCAN+rVV10 single point of a slab in our DFT code (75 atoms): 8,825 s on 16 vCPUs (Intel Xeon).", "r²SCAN+rVV10 single point of a slab in our DFT code, 2 runs (30 to 45 atoms): 111 to 115 s each on 16 vCPUs (Intel Xeon)."]}